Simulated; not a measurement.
{"formula": "C14H13NO6Zn", "space_group": "P-1", "property": "effective masses", "method": {"name": "r²SCAN+rVV10 without spin–orbit coupling or phonons, as the bare bands' conductivity masses, averaged over each edge's carriers at 300 K", "program": "The DFT code and BoltzTraP2 26.3.1"}, "notes": ["A carrier's mass is the harmonic mean over directions.", "The distance to the next band is the least at one k-point, among the states within 0.1 eV of the edge.", "A density-of-states mass gives the effective density of states at 300 K, and can lie under the conductivity mass where a band isn't parabolic.", "Coordinates of k are in the reciprocal axes of the conventional cell.", "The remaining notes are on the crystal's structure and ground state.", "The gap in r²SCAN+rVV10 is typically 20 to 30% too narrow, by our tests."], "caution": "Some of these results are doubtful; see the notes after them.", "values": {"electron_mass_mₑ": 7.1, "electron_masses_by_direction_mₑ": {"at 22° from a": 3.5, "at 16° from c": 11, "at 7° from the normal to the ac plane": 19}, "electron_mass_within_layers_mₑ": 7.1, "electron_density_of_states_mass_mₑ": 7.8, "effective_density_of_conduction_states_at_300_K_per_cm3": 5.4e+20, "conduction_bottom_at": "zone-boundary point k = (0, 0, 0.5)", "distance_to_the_next_conduction_band_eV": 0.14, "hole_mass_mₑ": 12, "hole_masses_by_direction_mₑ": {"at 20° from [101]": 7.8, "at 15° from [011]": 12, "at 9° from [110]": 21}, "hole_mass_within_layers_mₑ": 11, "hole_density_of_states_mass_mₑ": 6.0, "effective_density_of_valence_states_at_300_K_per_cm3": 3.7e+20, "valence_top_at": "Γ", "distance_to_the_next_valence_band_eV": 0.0}, "structure": {"cell": {"a": 8.028, "b": 9.517, "c": 10.097, "alpha": 105.7, "beta": 97.19, "gamma": 114.62}, "sites": [["N", "2i", 0.1128, 0.2411, 0.2788], ["H", "2i", 0.0003, 0.3742, 0.0226], ["H", "2i", -0.0404, 0.3314, 0.5388], ["H", "2i", 0.067, 1.0075, 0.6054], ["H", "2i", 0.1068, 0.1598, 0.7692], ["H", "2i", 0.128, 0.9897, 0.3355], ["H", "2i", 0.1085, 0.3691, 0.6768], ["H", "2i", 0.2328, 0.4659, 0.2511], ["H", "2i", 0.2717, 0.1057, 0.9413], ["H", "2i", 0.2975, 0.6916, 0.081], ["H", "2i", 0.2916, 0.6083, 0.84], ["H", "2i", 0.3029, 0.9185, 0.5364], ["H", "2i", 0.3774, 0.1883, 0.1706], ["H", "2i", 0.3476, 0.4703, 0.8352], ["Zn", "2i", 0.2785, 0.3435, 0.4832], ["C", "2i", 0.0154, 0.7112, 0.9217], ["C", "2i", 0.0168, 0.0308, 0.7006], ["C", "2i", 0.0222, 0.9193, 0.7777], ["C", "2i", 0.1172, 0.3408, 0.2056], ["C", "2i", 0.165, 0.8735, 0.9771], ["C", "2i", 0.1625, 0.9776, 0.9035], ["C", "2i", 0.3156, 0.9319, 0.1085], ["C", "2i", 0.363, 0.821, 0.1488], ["C", "2i", 0.3557, 0.6699, 0.5799], ["C", "2i", 0.4127, 0.0991, 0.1966], ["C", "2i", 0.4073, 0.9596, 0.6361], ["C", "2i", 0.4505, 0.847, 0.6764], ["C", "2i", 0.4457, 0.2475, 0.6896], ["C", "2i", 0.5008, 0.8747, 0.2755], ["O", "2i", 0.0554, 0.3004, 0.574], ["O", "2i", 0.2028, 0.6092, 0.4879], ["O", "2i", 0.2447, 0.5, 0.8466], ["O", "2i", 0.3645, 0.2078, 0.5583], ["O", "2i", 0.4408, 0.5847, 0.5976], ["O", "2i", 0.5182, 0.6248, 0.2106]], "relaxed_in": "r²SCAN+rVV10", "starting_structure": "a measured one from the Crystallography Open Database"}, "ground_state": {"method": "r²SCAN+rVV10", "program": "dft", "energy_above_hull_meV_per_atom": 145, "magnetic_order": "none"}, "notes_on_the_results": {"notes": ["The remaining notes are on the crystal's structure and ground state.", "The crystal's relaxation moved far from the starting structure.", "Its volume ends 7% smaller than in the measured structure from which it began. The calculation leaves out thermal and zero-point expansion."], "on_the_method": {"known_error": "We have no test on bands as narrow as its electrons' and holes', whose masses depend strongly on the functional, and whose real carriers often hop as small polarons."}}, "run_times": {"this_property": ["r²SCAN+rVV10 single point with band energies, 6 runs (70 atoms, 18 k-points): from 12 s (bands at 1 k-point) to 63 s (bands at 320 k-points) on 16 vCPUs (AMD EPYC), summing to 4.1 min.", "BoltzTraP2, band interpolation and Boltzmann transport (70 atoms, 9 bands, 383 irreducible k-points): 6 s on 4 vCPUs (AMD EPYC).", "Together these used 66 vCPU-minutes."]}}